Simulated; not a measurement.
{"formula": "C16H15NO3S2", "space_group": "P-1", "property": "point defect", "of": {"defect": "H vacancy", "site": ["H", "2i", 0.1698, 0.665, 0.4632]}, "method": {"name": "r²SCAN+rVV10 supercell at one k-point, searched from several starting structures in PBEsol, corrected for its size, and set against HSE06's band edges", "program": "VASP 6.6.1, with our DFT code for the band edges and the permittivity, and pydefect 0.10.1 for the correction"}, "notes": ["The remaining notes are on the crystal's structure and ground state.", "In a crystal of molecules, the gap in r²SCAN+rVV10 was typically 35 to 45% narrower than by G₀W₀ in our tests."], "caution": "Some of these results are doubtful; see the notes after them.", "values": {"stable_charges": null, "transition_levels": null, "formation_energy_with_fermi_level_at_valence_band_top_eV": null, "formation_energy_with_fermi_level_in_mid_gap_eV": null}, "structure": {"cell": {"a": 8.601, "b": 9.143, "c": 11.012, "alpha": 105.73, "beta": 92.1, "gamma": 111.53}, "sites": [["C", "2i", 0.0003, 0.1429, 0.1367], ["C", "2i", 0.077, 0.3285, 0.5622], ["C", "2i", 0.0824, 0.3418, 0.6922], ["C", "2i", 0.0838, 0.7071, 0.5193], ["C", "2i", 0.154, 0.9687, 0.852], ["C", "2i", 0.1641, 0.1563, 0.1818], ["C", "2i", 0.2247, 0.3454, 0.5083], ["C", "2i", 0.2303, 0.3688, 0.766], ["C", "2i", 0.2428, 0.8203, 0.9587], ["C", "2i", 0.292, 0.9473, 0.9064], ["C", "2i", 0.3254, 0.2574, 0.1756], ["C", "2i", 0.3409, 0.0897, 0.2846], ["C", "2i", 0.3729, 0.37, 0.5802], ["C", "2i", 0.3746, 0.3807, 0.7087], ["C", "2i", 0.3797, -0.0052, 0.3613], ["C", "2i", 0.439, 0.2148, 0.2423], ["H", "2i", 0.0302, 0.6673, 0.2639], ["H", "2i", 0.0587, 0.6507, 0.5959], ["H", "2i", 0.1484, 0.8405, 0.5656], ["H", "2i", 0.165, 0.0624, 0.8064], ["H", "2i", 0.1698, 0.665, 0.4632], ["H", "2i", 0.2237, 0.3407, 0.4088], ["H", "2i", 0.2329, 0.3802, 0.8669], ["H", "2i", 0.3196, 0.7756, 0.0062], ["H", "2i", 0.323, 0.8621, 0.3128], ["H", "2i", 0.3328, 0.0176, 0.4528], ["H", "2i", 0.4288, 0.361, 0.0362], ["H", "2i", 0.4227, 0.0219, 0.9059], ["H", "2i", 0.4247, 0.7314, 0.7442], ["H", "2i", 0.4867, 0.3813, 0.5378], ["H", "2i", 0.4837, 0.967, 0.6197], ["O", "2i", 0.1734, 0.0529, 0.2481], ["O", "2i", 0.313, 0.5892, 0.2827], ["O", "2i", 0.4665, 0.6643, 0.1068], ["N", "2i", 0.3635, 0.3777, 0.1113], ["S", "2i", 0.0274, 0.7259, 0.9417], ["S", "2i", 0.433, 0.5728, 0.1983]], "relaxed_in": "r²SCAN+rVV10", "starting_structure": "a measured one from the Crystallography Open Database"}, "ground_state": {"method": "r²SCAN+rVV10", "program": "our DFT code", "energy_above_hull_meV_per_atom": 228, "magnetic_order": "none"}, "notes_on_the_results": {"notes": ["Charges from +3 to −1 were calculated, in a supercell of 74 atoms whose images lie 8.6 Å apart. There, at one mean-value k-point, away from Γ, VASP relaxed eleven defect structures with PBEsol, and then, with r²SCAN+rVV10, the best at each charge that the defect held. A relaxation stops, often at its first step in the second functional, once it is predicted to gain under 4 meV more in the first or 8 meV in the second, and that gain is counted. One that runs out of steps may have up to 50 meV left. The size correction (after Kumagai and Oba) uses a static permittivity of 2.7 to 3.9 by axis. Of three sites it is on the one that is lowest at a charge of +1, by 0.04 and 1.43 eV in PBEsol. Its other charges were started only there, and on another site its levels may differ. Of the 15 sites that H has, only three were calculated.", "The band edges are HSE06's, by our DFT code, 3.3 eV apart. Aligned by the mean electrostatic potential, HSE06's valence-band top lies 0.34 eV below r²SCAN+rVV10's, and its conduction-band bottom 0.35 eV above r²SCAN+rVV10's, whose gap is 2.66 eV with the supercell's settings. Unless it is said below, a deep level stays put while those edges move, so its depth changes by that edge's shift.", "The defect's levels aren't settled, since at a charge of +3 and +2 the whole cell rearranged.", "The study goes on without counting those runs of the defect, so none of the numbers below is settled. That leaves no calculated state at a charge of +3 and +2, though one there may be stable. It may lie far lower, so any formation energy below may be far too high, and any charge beyond those that were calculated is a guess. As the Fermi level rises through the gap, the defect's charge goes from 0 to −1. (0/−1) lies 2.27 eV above the valence-band top and 1.08 eV below the conduction-band bottom.", "At a charge of 0, with one unpaired electron and 34% of the atoms' spin on one C, one H atom nearby moves 1.6 Å, into the empty site (so that the vacancy is then on that atom's site), and then has 1 C at 1.09 Å. At a charge of −1, one H atom nearby moves 1.6 Å, into the empty site (so that the vacancy is then on that atom's site), and then has 1 C at 1.08 Å.", "Formation energy, not settled: 1.30 eV with the Fermi level in mid-gap (1.30 eV at the valence-band top and 0.22 eV at the conduction-band bottom), with a chemical potential, counted from the element at 0 K, of −0.32 eV for H, in equilibrium with elemental C, solid CH₄ from the Materials Project, solid (NH₄)₂S₅ from the Materials Project and solid (NH₄)₂S from OQMD. By these energies the crystal can't form from H₂, N₂ and O₂ at 1000 K and 1 bar (−0.71 eV for H, −1.03 eV for N and −1.10 eV for O), so, of the growths that its competing phases allow, the one that needs the least of those gases is taken, whether or not it is the best. These energies put the crystal 228 meV per atom above its competing phases of other formulas, so it is taken as level with them, which narrows the chemical potentials' range or fixes them.", "At a charge of −1 the defect can capture a hole from the valence-band top, which frees 2.27 eV. Its luminescence isn't settled, since its levels aren't, so these numbers are only for information. The atoms then move, by 1.3 amu^½ Å in mass-weighted distance, and give 0.38 eV to phonons, so the emission peaks at 1.89 eV. Of that relaxation, 0.08 eV is the correction for the cell's size, mostly for the ions' polarisation beyond it. The motion and its forces are only those within the cell. By the forces that set off that motion, the phonons' mean energy is 125 meV, and so the Huang–Rhys factor is 3.0. That makes the band 0.51 eV wide at half its height in the cold, and 0.52 eV at 300 K. The two states' parabolas cross 2.3 eV up, which is the classical barrier to capture without light. Any error in HSE06's gap passes into these energies.", "At a charge of +3 and +2 at least one starting structure didn't settle, or rearranged the whole cell, and is left out.", "At a charge of 0 and −1 the vacancy has moved from the site that is named to a neighbouring one, which may be of another kind. Only the nearest neighbours are listed, so longer bonds may be left out.", "The remaining notes are on the crystal's structure and ground state.", "Its volume ends 7% smaller than in the measured structure from which it began. The calculation leaves out thermal and zero-point expansion."], "on_the_method": {"known_error": "This sort of defect wasn't checked systematically, but donors' levels deeper than 0.1 eV were 0.4 eV from measured ones on average, and anion vacancies' 0.6 eV; formation energies were 0.5 eV off for Schottky and Frenkel pairs, nearly all in halides, and a like calculation of neutral oxygen vacancies was 0.8 eV off."}}, "run_times": {"this_property": ["Our DFT code, r²SCAN single point, 2 runs (74 atoms): 18 s (18 k-points) and 26 s (60 k-points) on 16 vCPUs.", "Our DFT code, r²SCAN single point with band energies, 4 runs (74 atoms): from 20 s (18 k-points, bands at 15 k-points) to 56 s (18 k-points, bands at 70 k-points) on 16 vCPUs (Intel Xeon), summing to 2.3 min.", "Our DFT code, HSE06 single point with band energies (74 atoms, 12 k-points, bands at 3 k-points): 5.6 min on 32 vCPUs (Intel Xeon).", "Our DFT code, r²SCAN DFPT Γ-point phonons, permittivity and Born charges with their ground state (74 atoms, 24 k-points, further k-points of its own for the field's response): 7.0 min on 16 vCPUs (Intel Xeon).", "pydefect, finite-size charge corrections, 12 runs: 1 to 2 s each on 4 vCPUs, summing to 23 s.", "Its runs, timed or not, include those on the perfect crystal, and any on an element, but not those behind its hull of competing phases."]}}